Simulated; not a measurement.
{"formula": "Ni2PdF8", "space_group": "C2/m", "property": "orbital make-up of the electronic states", "method": {"name": "r²SCAN+U (U = 2.4 eV on Ni), with Löwdin's projections of the states", "program": "our DFT code", "known_error": "In our tests on eleven compounds of Cr to Ni, VASP's U, which acts on other orbitals than our DFT code's, gave the d states 1 to 9 points more of the valence edge, in one made the lowest empty state another band's, and moved the d states' centre up by up to 0.4 eV and the anion's p down by up to 0.6 in the five where those were compared, while another choice of orbitals often changes a share by 10 to 60% of itself."}, "notes": ["Our DFT code projects the states on free atoms' orbitals, made orthogonal by Löwdin's method, and our own script averages over energy, so counts and shares are approximate.", "A shell's centre is the mean energy of the middle 80% of its filled states, over all its element's atoms, and its marks are the means around their 10% and 90% points. Its count includes its share of the bonds, so a formally empty shell has one too.", "What a shell has below the lowest energy that is counted, as in the 2s bands of N, O and F, is left out, so its count can be short.", "Energies are from the valence-band top, and states are counted down to −12 eV. A shell may have gaps between its marks, so its centre is a mean and needn't be a level. Weight in a distant band can pull a mark far out, and the centre too.", "The U lowers the filled states of the shell that it acts on and raises the empty ones, so these figures depend on its size.", "The shares of the highest filled and the lowest empty state are means over any states that are degenerate with them. Those within 0.3 eV can differ, since a flatter band nearby can outweigh that state.", "The rest of the states lies in shells that aren't named, such as most elements' outer s, or in no orbital, as between the atoms. Most metals' empty p shells aren't projected on, so their neighbours' counts and shares take in part of that weight.", "The remaining notes are on the crystal's structure and ground state.", "In our tests on five chlorides and bromides, the gap in r²SCAN with a U was up to 1.5 eV too narrow. We have tested no fluoride, whose gap may be several eV too narrow.", "r²SCAN+U can choose the wrong magnetic order, or give one to a crystal that really has none."], "values": {"filled_shells": {"Ni 3d": {"electrons_per_atom": 8.1, "centre_eV": -1.85, "lower_mark_eV": -4.7, "upper_mark_eV": -0.3}, "Pd 4d": {"electrons_per_atom": 7.6, "centre_eV": -3.48, "lower_mark_eV": -6.4, "upper_mark_eV": -0.4}, "F 2p": {"electrons_per_atom": 5.6, "centre_eV": -2.95, "lower_mark_eV": -5.4, "upper_mark_eV": -0.8}}, "shares_within_0.3_eV_of_the_valence_band_top_percent": {"F 2p": 44, "Ni 3d": 38, "Pd 4d": 17, "the rest": 1}, "shares_within_0.3_eV_of_the_conduction_band_bottom_percent": {"Pd 4d": 50, "F 2p": 41, "Ni 3d": 3, "the rest": 6}, "shares_of_the_highest_filled_state_percent": {"F 2p": 59, "Ni 3d": 21, "Pd 4d": 19, "the rest": 1}, "shares_of_the_lowest_empty_state_percent": {"Pd 4d": 52, "F 2p": 38, "Ni 3d": 3, "the rest": 8}}, "structure": {"cell": {"a": 9.162, "b": 6.687, "c": 4.16, "beta": 91.95}, "sites": [["Ni", "4i", 0.3825, 0, 0.2304], ["Pd", "2a", 0, 0, 0], ["F", "4i", 0.1711, 0, 0.2784], ["F", "4i", 0.402, 0, 0.7376], ["F", "8j", 0.1042, 0.2025, 0.7701]], "relaxed_in": "r²SCAN+U (U = 2.4 eV on Ni)", "starting_structure": "a calculated one from the Alexandria database"}, "ground_state": {"method": "r²SCAN+U", "program": "our DFT code", "energy_above_hull_meV_per_atom": 69, "magnetic_order": "antiferromagnetic"}, "run_times": {"this_property": ["Our DFT code, r²SCAN+U single point with density of states (22 atoms, 75 k-points, 700-point k-mesh for the density of states, spin-polarised): 52 s on 16 vCPUs (AMD EPYC)."]}}